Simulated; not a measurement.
{"formula": "Fe2Ni7Zn2", "space_group": "P-1", "property": "band gap", "method": {"name": "HSE06, without phonons or spin–orbit coupling", "program": "dft", "known_error": "In our tests HSE06 closed several narrow gaps, of up to 0.3 eV, and an optical one of 0.75 eV. A zero can also be false where the real crystal has a lower symmetry."}, "notes": ["The remaining notes are on the crystal's structure and ground state.", "r²SCAN puts the magnetic metals Cr, Fe and Co too low in energy beside many of their compounds, so one that has been made can seem unstable, most of all where that element is among its competing phases.", "r²SCAN can give a metal moments that are too large, or that the real one lacks, and can choose the wrong order."], "structure": {"cell": {"a": 4.386, "b": 5.594, "c": 5.577, "alpha": 107.29, "beta": 97.08, "gamma": 105.33}, "sites": [["Fe", "2i", 0.3621, 0.4499, 0.285], ["Ni", "1a", 0, 0, 0], ["Ni", "2i", 0.1812, 0.7338, 0.6442], ["Ni", "2i", 0.2821, 0.0898, 0.4571], ["Ni", "2i", 0.4579, 0.8208, 0.0907], ["Zn", "2i", 0.091, 0.3548, 0.8109]], "relaxed_in": "r²SCAN", "starting_structure": "a calculated one from the Alexandria database"}, "values": {"band_gap_eV": 0.0}, "ground_state": {"method": "r²SCAN", "program": "dft", "energy_above_hull_meV_per_atom": 100, "band_gap_eV": 0.0, "magnetic_order": "ferromagnetic"}, "notes_on_the_results": {"notes": ["Neither spin has a gap at the Fermi level in HSE06."]}, "run_times": {"this_property": ["HSE06 single point with band energies (11 atoms, 120 k-points, bands at 15 k-points, spin-polarised): 3.4 min on 16 vCPUs (Intel Xeon).", "HSE06 single point (11 atoms, 120 k-points, spin-polarised): 4.0 min on 16 vCPUs (Intel Xeon).", "Together these used 2.0 vCPU-hours."]}}